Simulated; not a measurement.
{"formula": "Ca2Ti2O5Br2", "space_group": "I4/mmm", "property": "relaxed structure and formation energy", "method": {"name": "r²SCAN+rVV10", "program": "dft", "known_error": "On layered crystals in our tests, it missed measured formation enthalpies by 0.08 eV per atom and volumes by 1.9% on average. Its competing phases and elements may have used any of our builds. Put on one zero, their energies agreed within 0.13 meV per atom in nine of ten, but about one magnetic run in fifty ended in another state."}, "notes": ["The hull is built from a list of measured and predicted phases of these elements, in the same method. Most of those were relaxed by a learned potential and then loosely by DFT, which in a few left the potential's cell as it was.", "In our tests the cohesive energies of 22 transition metals missed by 0.4 eV per atom on average, and a compound carries its elements' errors in proportion.", "A label such as O1 counts that element's sites, in the structure's order.", "Our list of phases has no other structure of this formula, so none was compared.", "The gap in r²SCAN+rVV10 is typically 20 to 30% too narrow, by our tests."], "values": {"formation_energy_eV_per_atom": -3.128, "energy_above_hull_meV_per_atom": 18, "cohesive_energy_eV_per_atom": 5.99, "band_gap_eV": 2.5, "gap_is_direct": false, "least_direct_gap_eV": 2.8, "density_g_per_cm3": 3.75, "volume_Å3_per_atom": 16.71, "magnetic_order": "none", "dimensions_of_bonding": 2, "is_polar": false, "nearest_neighbours_Å": {"Ti–O": 1.79, "Ca–O": 2.34, "Ca–Br": 3.0}, "neighbours": {"Ca": "4 O at 2.34 Å and 4 Br at 3.00 Å [CaO₄Br₄ square antiprism]", "Ti": "5 O (1 at 1.79 and 4 at 1.94 Å) [TiO₅ square pyramid]", "O1": "2 Ti at 1.79 Å (180° apart)", "O2": "2 Ti at 1.94 Å (148° apart) and 2 Ca at 2.34 Å", "Br": "4 Ca at 3.00 Å"}, "shortest_distances_of_other_pairs_Å": {"Ca–Ti": 3.28, "Ti–Ti": 3.58, "Ca–Ca": 3.74}, "lowest_mixture_of_other_formulas": [{"formula": "CaTiO3", "space_group": "Pnma", "share_of_atoms": 0.455, "formation_energy_eV_per_atom": -3.513, "structure_is_from": "the Materials Project"}, {"formula": "TiO2", "space_group": "Pbcn", "share_of_atoms": 0.273, "formation_energy_eV_per_atom": -3.38, "structure_is_from": "the Materials Project"}, {"formula": "CaBr2", "space_group": "R-3m", "share_of_atoms": 0.273, "formation_energy_eV_per_atom": -2.298, "structure_is_from": "Alexandria"}], "energy_above_that_mixture_meV_per_atom": 18}, "structure": {"cell": {"a": 3.739, "c": 26.306}, "sites": [["Ca", "4e", 0, 0, 0.358], ["Ti", "4e", 0, 0, 0.0681], ["O", "2a", 0, 0, 0], ["O", "8g", 0, 0.5, 0.0883], ["Br", "4e", 0, 0, 0.1958]], "relaxed_in": "r²SCAN+rVV10", "before_relaxation": {"source": "a calculated one from the Alexandria database", "space_group": "I4/mmm", "cell": {"a": 3.778, "c": 27.985}, "sites": [["Ca", "4e", 0, 0, 0.365], ["Ti", "4e", 0, 0, 0.0646], ["O", "2a", 0, 0, 0], ["O", "8g", 0, 0.5, 0.0838], ["Br", "4e", 0, 0, 0.1869]]}}, "notes_on_the_results": {"notes": ["DFT reaches this structure both by itself and after a learned potential has taken the relaxation's first steps. No distortion of lower symmetry was looked for, except any that an order of spins or orbitals brings, so the crystal may be unstable against one.", "Through its 4 O and 4 Br, Ca shares faces with 4 Ca, edges with 4 Ti, and corners with 4 Ca. Through its 5 O, Ti shares edges with 4 Ca, and corners with 5 Ti (Ti–O–Ti 148 to 180°).", "The strongest bonds, judged by their lengths, form layers, and the shortest contact between those is Br–Br at 3.89 Å.", "The formation energy is relative to fcc Ca, ω-Ti (lower in r²SCAN+rVV10 than its usual form), O₂ molecules and solid Br₂.", "The TiO₂ in the mixture lies 9 meV per atom below its usual form, which is in space group P4_2/mnm (COD 9001681).", "The CaBr₂ in the mixture lies 7 meV per atom below a measured form, which is in space group Pnnm (COD 4031227).", "No moments survive from a start with parallel spins.", "The band gap is indirect, from the zone-boundary point k = (0.5, 0.5, 0.5) to the zone-boundary point k = (0, 0, 1). The least direct gap lies at Γ. Here k is in the reciprocal axes of the conventional cell."]}, "run_times": {"relaxation_and_ground_state": ["The learned potential PET-MAD, first guess at the structure, which DFT may not use (11 atoms): 20 s on 4 vCPUs (AMD EPYC).", "r²SCAN+rVV10 single point, 2 runs (11 atoms, 49 k-points, spin-polarised): 6 to 7 s each on 4 vCPUs (AMD EPYC).", "r²SCAN+rVV10 relaxation, 3 runs (11 atoms, 49 k-points): from 8 s (7 steps) to 12 s (4 steps) on 4 vCPUs (AMD EPYC), summing to 29 s.", "r²SCAN+rVV10 relaxation (11 atoms, 200 k-points, 2 steps): 6 s on 16 vCPUs (Intel Xeon).", "r²SCAN+rVV10 single point with band energies, 2 runs (11 atoms, 49 k-points): 5 s (bands at 13 k-points) and 8 s (bands at 48 k-points) on 4 vCPUs (AMD EPYC).", "Together these used 6.6 vCPU-minutes."]}}